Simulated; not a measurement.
{"formula": "FeCo3Ga2", "space_group": "P-3m1", "property": "Bader charges", "method": {"name": "r²SCAN, with Bader's analysis of the density", "program": "our DFT code", "known_error": "In our tests on over 100 crystals, our DFT code's and VASP's mean charges of an element differed by 0.01 e in the median, and by about 0.3 e at most, in perchlorates, where our DFT code's match a calculation with all the electrons."}, "notes": ["A Bader charge is not an oxidation state: in a salt it's usually smaller, and in an alloy it also counts how the atoms share the space.", "Our own script averages the atoms' charges, and gives any maximum of the density on a bond between two like atoms of a non-metal or metalloid to those atoms.", "Electrons between the atoms, as in an electride, count as an atom's unless the density has a maximum there.", "The remaining notes are on the crystal's structure and ground state.", "r²SCAN puts the magnetic metals Cr, Fe and Co too low in energy beside many of their compounds, so one that has been made can seem unstable, most of all where that element is among its competing phases.", "r²SCAN can give a metal moments that are too large, or that the real one lacks, and can choose the wrong order."], "caution": "The crystal's structure or ground state is in some doubt; see the notes after the results.", "values": {"mean_charges_e": {"Fe": 0.36, "Co": -0.29, "Ga": 0.25}, "mean_basin_volumes_Å3": {"Fe": 10.6, "Co": 11.9, "Ga": 11.6}}, "structure": {"cell": {"a": 4.02, "c": 9.912}, "sites": [["Fe", "2d", "1/3", "2/3", 0.1647], ["Co", "2c", 0, 0, 0.2497], ["Co", "2d", "1/3", "2/3", 0.4172], ["Co", "2d", "1/3", "2/3", 0.9169], ["Ga", "1a", 0, 0, 0], ["Ga", "1b", 0, 0, 0.5], ["Ga", "2d", "1/3", "2/3", 0.6724]], "relaxed_in": "r²SCAN", "starting_structure": "a guess, made by putting other elements into another crystal's structure, and relaxing or resizing it with learned potentials"}, "ground_state": {"method": "r²SCAN", "program": "our DFT code", "energy_above_hull_meV_per_atom": 8, "magnetic_order": "antiferromagnetic"}, "notes_on_the_results": {"notes": ["The remaining notes are on the crystal's structure and ground state.", "Learned potentials relaxed some other structures of this formula and put them higher, and DFT didn't calculate them, so one may still be lower."]}, "run_times": {"this_property": ["Our DFT code, r²SCAN single point with Bader charges (24 atoms, 288 k-points, spin-polarised): 46 s on 16 vCPUs (AMD EPYC)."]}}